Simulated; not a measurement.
{"formula": "Cs6CdF8", "space_group": "R-3", "property": "relaxed structure and formation energy", "method": {"name": "r²SCAN", "program": "dft", "known_error": "On oxides and halides in our tests, it missed measured formation enthalpies by 0.07 eV per atom and volumes by 1% on average. Its competing phases and elements may have used any of our builds. Put on one zero, their energies agreed within 0.13 meV per atom in nine of ten, but about one magnetic run in fifty ended in another state."}, "notes": ["A learned potential took the relaxation's first steps, and DFT finished it. No distortion of lower symmetry was looked for, except any that an order of spins or orbitals brings, so the crystal may be unstable against one.", "The hull is built from a list of measured and predicted phases of these elements, in the same method. Most of those were relaxed by a learned potential and then loosely by DFT, which in a few left the potential's cell as it was.", "A label such as F1 counts that element's sites, in the structure's order.", "The formation energy is relative to bcc Cs, hcp Cd and F₂ molecules.", "Our list of phases has no other structure of this formula, so none was compared.", "The gap of a halide in r²SCAN is typically 25 to 35% too narrow, by our tests."], "structure": {"cell": {"a": 8.474, "c": 17.424}, "sites": [["Cs", "18f", 0.0226, 0.4053, 0.913], ["Cd", "3a", 0, 0, 0], ["F", "6c", 0, 0, 0.343], ["F", "18f", 0.0106, 0.2259, 0.0735]], "relaxed_in": "r²SCAN", "before_relaxation": {"source": "a calculated one from the Alexandria database", "space_group": "R-3", "cell": {"a": 8.769, "c": 17.41}, "sites": [["Cs", "18f", 0.0243, 0.3975, 0.9144], ["Cd", "3a", 0, 0, 0], ["F", "6c", 0, 0, 0.3388], ["F", "18f", 0.0109, 0.2235, 0.0752]]}}, "values": {"formation_energy_eV_per_atom": -2.774, "energy_above_hull_meV_per_atom": 49, "cohesive_energy_eV_per_atom": 3.59, "band_gap_eV": 5.67, "gap_is_direct": true, "least_direct_gap_eV": 5.67, "density_g_per_cm3": 4.88, "volume_Å3_per_atom": 24.08, "magnetic_order": "none", "dimensions_of_bonding": 3, "is_polar": false, "nearest_neighbours_Å": {"Cd–F": 2.27, "Cs–F": 2.9}, "neighbours": {"Cs": "7 F at 2.90 to 3.28 Å", "Cd": "6 F at 2.27 Å [CdF₆ octahedron]", "F1": "6 Cs (3 at 2.97 and 3 at 3.07 Å)", "F2": "1 Cd at 2.27 Å and 5 Cs at 2.90 to 3.28 Å"}, "shortest_distances_of_other_pairs_Å": {"Cs–Cs": 3.54, "Cs–Cd": 3.67}, "lowest_mixture_of_other_formulas": [{"formula": "CsF", "space_group": "Fm-3m", "share_of_atoms": 0.533, "formation_energy_eV_per_atom": -2.856, "structure_is_from": "the Materials Project"}, {"formula": "Cs2CdF4", "space_group": "I4/mmm", "share_of_atoms": 0.467, "formation_energy_eV_per_atom": -2.783, "structure_is_by_analogy": true}], "energy_above_that_mixture_meV_per_atom": 49}, "notes_on_the_results": {"notes": ["The relaxed crystal is itself among the listed phases, one from Alexandria.", "No moments survive from a start with parallel spins.", "The band gap is direct, at Γ. The valence bands are as high at the zone-boundary point k = (0, 0, 1.5), to within 0.01 eV. Here k is in the reciprocal axes of the conventional cell."]}, "run_times": {"relaxation_and_ground_state": ["The learned potential PET-MAD, first guess at the structure, which DFT may not use (15 atoms): 14 s on 4 vCPUs (AMD EPYC).", "r²SCAN single point, 2 runs (15 atoms): 8 s (3×3×3 k-mesh, spin-polarised) and 24 s (5×5×5 k-mesh) on 4 vCPUs (AMD EPYC).", "r²SCAN relaxation (15 atoms, 3×3×3 k-mesh, 4 steps): 9 s on 4 vCPUs (AMD EPYC).", "r²SCAN single point with band energies (15 atoms, 3×3×3 k-mesh, bands at 47 k-points): 6 s on 16 vCPUs (AMD EPYC).", "r²SCAN single point with band energies (15 atoms, 3×3×3 k-mesh, bands at 6 k-points): 6 s on 4 vCPUs (AMD EPYC).", "Together these used 5.7 vCPU-minutes."]}}